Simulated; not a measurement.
{"formula": "YSc2AlC", "space_group": "P4/mmm", "property": "relaxed structure and formation energy", "method": {"name": "r²SCAN", "program": "dft", "known_error": "On alloys and other crystals with few anions or none in our tests, it missed measured formation enthalpies by 0.05 eV per atom and volumes by 1.5% on average. Its competing phases and elements may have used any of our builds. Put on one zero, their energies agreed within 0.13 meV per atom in nine of ten, but about one magnetic run in fifty ended in another state."}, "notes": ["A learned potential took the relaxation's first steps, and DFT finished it. No distortion of lower symmetry was looked for, except any that an order of spins or orbitals brings, so the crystal may be unstable against one.", "The hull is built from a list of measured and predicted phases of these elements, in the same method. Most of those were relaxed by a learned potential and then loosely by DFT, which in a few left the potential's cell as it was.", "In our tests the cohesive energies of 22 transition metals missed by 0.4 eV per atom on average, and a compound carries its elements' errors in proportion.", "Our list of phases has no other structure of this formula, so none was compared."], "caution": "Some of these results are doubtful; see the notes after them.", "structure": {"cell": {"a": 4.542, "c": 4.837}, "sites": [["Y", "1a", 0, 0, 0], ["Sc", "2e", 0, 0.5, 0.5], ["Al", "1c", 0.5, 0.5, 0], ["C", "1b", 0, 0, 0.5]], "relaxed_in": "r²SCAN", "before_relaxation": {"source": "a calculated one from the Alexandria database", "space_group": "P4/mmm", "cell": {"a": 4.549, "c": 4.849}, "sites": [["Y", "1a", 0, 0, 0], ["Sc", "2e", 0, 0.5, 0.5], ["Al", "1c", 0.5, 0.5, 0], ["C", "1b", 0, 0, 0.5]]}}, "values": {"formation_energy_eV_per_atom": -0.616, "energy_above_hull_meV_per_atom": 25, "cohesive_energy_eV_per_atom": 5.29, "band_gap_eV": 0.0, "states_at_fermi_level_per_eV_per_atom": 0.13, "unenhanced_sommerfeld_coefficient_mJ_per_K2_per_mol_of_atoms": 0.31, "density_g_per_cm3": 3.62, "volume_Å3_per_atom": 19.96, "magnetic_order": "none", "dimensions_of_bonding": 3, "is_polar": false, "nearest_neighbours_Å": {"Sc–C": 2.27, "Y–C": 2.42, "Y–Al": 3.21}, "neighbours": {"Y": "2 C at 2.42 Å (180° apart), 4 Al at 3.21 Å and 8 Sc at 3.32 Å", "Sc": "2 C at 2.27 Å (180° apart), 4 Sc at 3.21 Å, 4 Y at 3.32 Å and 4 Al at 3.32 Å", "Al": "4 Y at 3.21 Å and 8 Sc at 3.32 Å [cuboctahedron]", "C": "4 Sc at 2.27 Å and 2 Y at 2.42 Å [CSc₄Y₂ octahedron]"}, "lowest_mixture_of_other_formulas": [{"formula": "Sc3AlC", "space_group": "Pm-3m", "share_of_atoms": 0.667, "formation_energy_eV_per_atom": -0.695, "structure_is_from": "the Materials Project"}, {"formula": "Y3AlC", "space_group": "Pm-3m", "share_of_atoms": 0.333, "formation_energy_eV_per_atom": -0.534, "structure_is_from": "the Materials Project"}], "energy_above_that_mixture_meV_per_atom": 25}, "notes_on_the_results": {"notes": ["The states at the Fermi level are averaged over about 0.1 eV. Its bands overlap so little that this average may be what gives it most of them, so they and the Sommerfeld coefficient are only rough.", "The formation energy is relative to hcp Y (ferromagnetic in r²SCAN, unlike the real metal; the moments lower that metal by about 40 meV per Y atom), hcp Sc (ferromagnetic in r²SCAN, unlike the real metal; the moments lower that metal by about 40 meV per Sc atom), fcc Al and graphite.", "No lower state came from starting with parallel spins.", "It has no gap, as the valence and conduction bands overlap, by at least 0.09 eV.", "Its bands, in r²SCAN, touch or overlap only slightly, and that functional can close a real gap."]}, "run_times": {"relaxation_and_ground_state": ["The learned potential PET-MAD, first guess at the structure, which DFT may not use (5 atoms): 10 s on 4 vCPUs (Intel Xeon).", "r²SCAN single point, 5 runs (5 atoms): from 7 s (320 k-points, light settings) to 11 s (320 k-points, spin-polarised, light settings) on 4 vCPUs (AMD EPYC), summing to 48 s.", "r²SCAN relaxation (5 atoms, 360 k-points, 5 steps): 11 s on 4 vCPUs (AMD EPYC).", "r²SCAN single point with band energies, 2 runs (5 atoms, 432 k-points): 10 s (bands at 22 k-points) and 16 s (bands at 209 k-points) on 4 vCPUs (AMD EPYC).", "r²SCAN single point with band energies (5 atoms, 432 k-points, bands at 662 k-points): 7 s on 16 vCPUs (AMD EPYC).", "Together these used 8.2 vCPU-minutes."]}}